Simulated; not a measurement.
{"formula": "MnU2N3", "space_group": "Immm", "property": "plasma frequency and Fermi velocity", "method": {"name": "r²SCAN", "program": "The DFT code and BoltzTraP2 26.3.1", "known_error": "In our tests on 28 metals, its plasma frequencies missed the measured ones by 13% in the median and were mostly too high, most of all in the magnets Fe and FeSn, at 1.7 and 2.6 times the measured."}, "notes": ["BoltzTraP2 interpolated the bands from 484 irreducible k-points. The sums over the Fermi surface are at 300 K, without spin–orbit coupling. The plasma frequency is Drude's, unscreened. All electrons are taken to have one mean free path λ, which isn't calculated. Correlations that make electrons heavier are left out.", "In reality an actinide's 5f bands are much changed by spin–orbit coupling and by correlation, which are left out, so these figures are only a rough guide wherever those bands reach the Fermi level.", "These are the figures of the magnetic order that is given, and can change much with that order.", "The remaining notes are on the crystal's structure and ground state.", "A partly filled 5f shell has several states in r²SCAN, and a calculation can end in one that is up to 0.1 eV per atom above the lowest, with another gap and another ranking of the magnetic orders. In our tests, r²SCAN's volumes for metals with moments on uranium ran from 4% too small to 7% too large. In our tests against measurement, r²SCAN bound U₂N₃ too strongly, by 0.12 to 0.15 eV per atom, though it had UN's formation energy right.", "DFT can miss strong correlation in the 5f bands of uranium, so the real states at the Fermi level may be quite different.", "r²SCAN can give a metal moments that are too large, or that the real one lacks, and can choose the wrong order."], "caution": "The crystal's structure or ground state is in some doubt; see the notes after the results.", "structure": {"cell": {"a": 3.359, "b": 3.803, "c": 12.154}, "sites": [["Mn", "2a", 0, 0, 0], ["U", "4i", 0, 0, 0.3545], ["N", "2d", 0.5, 0, 0.5], ["N", "4i", 0, 0, 0.1669]], "relaxed_in": "r²SCAN", "starting_structure": "a calculated one from the Materials Project"}, "values": {"plasma_frequency_eV": 2.6, "rms_fermi_velocity_1e5_m_per_s": 2.52, "resistivity_times_mean_free_path_1e-16_ohm_m2": 21.1, "lowest_plasma_frequency_eV": 1.65, "highest_plasma_frequency_eV": 3.35, "resistivity_times_mean_free_path_along_best_axis_1e-16_ohm_m2": 15.3, "resistivity_times_mean_free_path_along_worst_axis_1e-16_ohm_m2": 34.0, "spin_polarisation_of_current_percent": -3}, "ground_state": {"method": "r²SCAN", "program": "dft", "energy_above_hull_meV_per_atom": 2, "magnetic_order": "ferrimagnetic"}, "notes_on_the_results": {"notes": ["The plasma frequency is 3.35 eV along a, 2.49 along b and 1.65 along c, with a root mean square of 2.60.", "The resistivity times λ is 15.3 × 10⁻¹⁶ Ω m² along a, 21.1 along b and 34.0 along c, with a harmonic mean of 21.1.", "The mean plasma frequency is 1.80 eV for the majority spin and 1.87 eV for the minority spin, which add in squares. In these sums the two spins have 0.45 and 0.08 states per eV and atom, with root-mean-square velocities of 1.89 and 4.76 × 10⁵ m/s. With one relaxation time, the current's spin polarisation is 3%, in favour of the minority spin.", "The remaining notes are on the crystal's structure and ground state.", "The ground state's moments on uranium are the spins alone, without the orbital moments that spin–orbit coupling brings. The real moments on uranium, and their order, may be quite different, and in many such metals they vanish."]}, "run_times": {"this_property": ["r²SCAN single point with band energies, 3 runs (6 atoms, 1,125 k-points, spin-polarised): from 31 s (bands at 166 k-points) to 34 s (bands at 320 k-points) on 16 vCPUs (AMD EPYC), summing to 98 s.", "BoltzTraP2, band interpolation and Boltzmann transport, 2 runs (6 atoms, 9 bands): 7 s (166 irreducible k-points) and 7 s (484 irreducible k-points) on 4 vCPUs (AMD EPYC).", "Together these used 27 vCPU-minutes."]}}